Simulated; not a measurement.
{"formula": "ZnNiAl4O8", "space_group": "R3m", "property": "band gap and magnetic moments under pressure", "method": {"name": "r²SCAN+U (U = 2.4 eV on Ni), from cells of slightly less and more volume with the shape and atoms relaxed, at 0 K", "program": "dft", "known_error": "In our tests of r²SCAN on nine mostly stiff crystals without moments, the gap's dE/d ln V was on average 1.0 eV from the measured one and its dE/dP 7 meV per GPa, though a soft crystal's error per GPa can be many times that, and those tests say nothing of a magnet's slopes."}, "notes": ["The remaining notes are on the crystal's structure and ground state.", "In our tests on oxides of divalent Mn or Ni, the gap in r²SCAN with a U was mostly too narrow, by up to 1.8 eV.", "r²SCAN+U can choose the wrong magnetic order, or give one to a crystal that really has none.", "With a U, an order of the d orbitals can distort a crystal far more than it really does."], "caution": "Some of these results are doubtful; see the notes after them.", "structure": {"cell": {"a": 5.697, "c": 14.111}, "sites": [["Zn", "3a", 0, 0, 0], ["Ni", "3a", 0, 0, 0.2532], ["Al", "3a", 0, 0, 0.625], ["Al", "9b", 0.1669, 0.8331, 0.4589], ["O", "3a", 0, 0, 0.3919], ["O", "3a", 0, 0, 0.861], ["O", "9b", 0.1477, 0.8523, 0.713], ["O", "9b", 0.1845, 0.8155, 0.2033]], "relaxed_in": "r²SCAN+U (U = 2.4 eV on Ni)", "starting_structure": "a calculated one, made by putting other elements into a structure from the Materials Project or the Crystallography Open Database and relaxing it with the learned potential PET-OMat"}, "values": {"gap_slope_with_pressure_meV_per_GPa": -2.2, "gap_slope_with_log_volume_eV": 0.47, "least_direct_gap_slope_with_log_volume_eV": 0.37, "log_moment_slope_with_log_volume": 0.01, "hydrostatic_bulk_modulus_GPa": 212}, "ground_state": {"method": "r²SCAN+U", "program": "dft", "energy_above_hull_meV_per_atom": 31, "band_gap_eV": 3.2, "magnetic_order": "antiferromagnetic"}, "notes_on_the_results": {"notes": ["With 2% less and more volume (steps of 0.02 in ln V), and the shape and atoms relaxed, in the same magnetic order, the pressure changes by +4.41 and −4.06 GPa, which is a bulk modulus of 212 GPa. Each 1% of volume changes a by 0.34% and c by 0.32%.", "The r²SCAN+U gap changes by −11 meV when squeezed and by +8 meV when stretched, so dE/d ln V is 0.47 eV and dE/dP is −2.2 meV per GPa.", "The least direct gap changes by −9 meV when squeezed and by +6 meV when stretched, so its dE/d ln V is 0.37 eV and its dE/dP is −1.8 meV per GPa.", "The integral of the spin density's size, which is 0.15 μB per atom, changes by −0.02% when squeezed and by +0.02% when stretched, so d ln m/d ln V is 0.01.", "A slope of under 1 eV in the volume is within the method's error, so even its sign is unsure.", "The remaining notes are on the crystal's structure and ground state.", "The crystal's structure is within 0.1 Å of space group F-43m.", "The crystal's relaxation began in space group F-43m with 14 atoms in the primitive cell, and didn't keep that symmetry."]}, "run_times": {"this_property": ["r²SCAN+U relaxation in a fixed cell, 9 runs (28 atoms, 160 k-points, spin-polarised): from 46 s (3 steps) to 2.8 min (4 steps) on 16 vCPUs (AMD EPYC), summing to 12 min.", "r²SCAN+U single point with band energies, 3 runs (28 atoms, 160 k-points, spin-polarised): from 31 s (bands at 44 k-points) to 45 s (bands at 51 k-points) on 16 vCPUs (AMD EPYC), summing to 1.9 min.", "Together these used 3.8 vCPU-hours."]}}